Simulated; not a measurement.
{"formula": "Ba2OBrF", "space_group": "P3m1", "property": "orbital make-up of the electronic states", "method": {"name": "r²SCAN+rVV10, with Löwdin's projections of the states", "program": "our DFT code", "known_error": "In our tests on 61 crystals, our DFT code and VASP agreed within 0.05 eV on a centre and 1 point on a share nine times in ten, but another choice of orbitals often changes a share by 10 to 60% of itself, and typically moves a centre by 0.1 eV, or by 0.3 for an early metal's d and 0.7 for a metal's p."}, "notes": ["Our DFT code projects the states on free atoms' orbitals, made orthogonal by Löwdin's method, and our own script averages over energy, so counts and shares are approximate.", "A shell's centre is the mean energy of the middle 80% of its filled states, over all its element's atoms, and its marks are the means around their 10% and 90% points. Its count includes its share of the bonds, so a formally empty shell has one too.", "What a shell has below the lowest energy that is counted, as in the 2s bands of N, O and F, is left out, so its count can be short.", "Energies are from the valence-band top, and states are counted down to −12 eV, or −17 for Ba 5p. A shell may have gaps between its marks, so its centre is a mean and needn't be a level. Weight in a distant band can pull a mark far out, and the centre too.", "The shares of the highest filled and the lowest empty state are means over any states that are degenerate with them. Those within 0.3 eV can differ, since a flatter band nearby can outweigh that state.", "The empty d shell of Ba is projected on for the shares, and not for the counts.", "The d shell of Ba is wide enough to take in part of the neighbours' states, so its weight in the filled states can be too high.", "These states are calculated without spin–orbit coupling, which would split Ba 5p and Br 4p.", "The remaining notes are on the crystal's structure and ground state.", "The gap in r²SCAN+rVV10 is typically 20 to 30% too narrow, by our tests."], "caution": "Some of these results are doubtful; see the notes after them.", "values": {"filled_shells": {"Ba 5p": {"electrons_per_atom": 6.0, "centre_eV": -10.99, "lower_mark_eV": -11.6, "upper_mark_eV": -9.8}, "O 2p": {"electrons_per_atom": 5.5, "centre_eV": -0.35, "lower_mark_eV": -1.1, "upper_mark_eV": -0.1}, "Br 4p": {"electrons_per_atom": 5.8, "centre_eV": -2.49, "lower_mark_eV": -2.9, "upper_mark_eV": -2.1}, "F 2p": {"electrons_per_atom": 5.8, "centre_eV": -4.37, "lower_mark_eV": -5.2, "upper_mark_eV": -4.0}}, "shares_within_0.3_eV_of_the_valence_band_top_percent": {"O 2p": 81, "Ba 5d": 11, "Br 4p": 2, "the rest": 6}, "shares_within_0.3_eV_of_the_conduction_band_bottom_percent": {"Ba 5d": 12, "O 2p": 1, "Br 4p": 1, "F 2p": 1, "the rest": 85}, "shares_of_the_highest_filled_state_percent": {"O 2p": 87, "Ba 5d": 5, "Br 4p": 1, "F 2p": 1, "the rest": 7}, "shares_of_the_lowest_empty_state_percent": {"Ba 5d": 8, "O 2p": 1, "the rest": 91}}, "structure": {"cell": {"a": 4.383, "c": 7.82}, "sites": [["Ba", "1a", 0, 0, 0], ["Ba", "1b", "1/3", "2/3", 0.4055], ["O", "1a", 0, 0, 0.3117], ["Br", "1c", "2/3", "1/3", 0.7131], ["F", "1b", "1/3", "2/3", 0.0585]], "relaxed_in": "r²SCAN+rVV10", "starting_structure": "a calculated one from the Alexandria database"}, "ground_state": {"method": "r²SCAN+rVV10", "program": "our DFT code", "energy_above_hull_meV_per_atom": 15, "magnetic_order": "none"}, "notes_on_the_results": {"notes": ["The highest energy at which Ba 5p holds most of the states is −10.10 eV, and the next band begins 5.40 eV above that.", "The rest of the states lies in shells that aren't named, such as most elements' outer s, or in no orbital, as between the atoms. At the conduction-band bottom it is so large that the named shells are a poor description. Most metals' empty p shells aren't projected on, so their neighbours' counts and shares take in part of that weight.", "The remaining notes are on the crystal's structure and ground state.", "The crystal lies 15 meV per atom above another structure of this formula, one from OQMD in space group Cmme."]}, "run_times": {"this_property": ["Our DFT code, r²SCAN+rVV10 single point with density of states, 2 runs (5 atoms, 196 k-points, 1,575-point k-mesh for the density of states): 9 to 11 s each on 16 vCPUs.", "Of these, the runs added for the analysis of the shells (methods run: r²SCAN+rVV10) used 2.9 vCPU-minutes.", "Of these, the runs added for the analysis of the band edges (methods run: r²SCAN+rVV10) used 2.4 vCPU-minutes.", "A calculation may also rest on runs that weren't added for it."]}}